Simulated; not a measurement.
{"formula": "Ba2GeO4", "space_group": "P2_1/c", "property": "Bader charges", "method": {"name": "r²SCAN, with Bader's analysis of the density", "program": "our DFT code", "known_error": "In our tests on over 100 crystals, our DFT code's and VASP's mean charges of an element differed by 0.01 e in the median, and by about 0.3 e at most, in perchlorates, where our DFT code's match a calculation with all the electrons."}, "notes": ["A Bader charge is not an oxidation state: in a salt it's usually smaller, and in an alloy it also counts how the atoms share the space.", "Our own script averages the atoms' charges, and gives any maximum of the density on a bond between two like atoms of a non-metal or metalloid to those atoms.", "The remaining notes are on the crystal's structure and ground state.", "The gap in r²SCAN is typically 20 to 30% too narrow, by our tests."], "structure": {"cell": {"a": 9.049, "b": 11.055, "c": 11.087, "beta": 95.42}, "sites": [["Ba", "4e", 0.0786, 0.0722, 0.2946], ["Ba", "4e", 0.1908, 0.0818, 0.9307], ["Ba", "4e", 0.3387, 0.0835, 0.5885], ["Ba", "4e", 0.366, 0.7077, 0.5697], ["Ge", "4e", 0.0267, 0.702, 0.9253], ["Ge", "4e", 0.4449, 0.0748, 0.2004], ["O", "4e", 0.0591, 0.1434, 0.7124], ["O", "4e", 0.0881, 0.647, 0.4125], ["O", "4e", 0.1185, 0.2043, 0.4788], ["O", "4e", 0.17, 0.6077, 0.9906], ["O", "4e", 0.2721, 0.0064, 0.1527], ["O", "4e", 0.4231, 0.0392, 0.8216], ["O", "4e", 0.4541, 0.1081, 0.3574], ["O", "4e", 0.4673, 0.2013, 0.1081]], "relaxed_in": "r²SCAN", "starting_structure": "a calculated one from the Materials Project"}, "values": {"mean_charges_e": {"Ba": 1.61, "Ge": 2.37, "O": -1.39}, "mean_basin_volumes_Å3": {"Ba": 26.2, "Ge": 8.5, "O": 18.7}}, "ground_state": {"method": "r²SCAN", "program": "our DFT code", "energy_above_hull_meV_per_atom": 56, "magnetic_order": "none"}, "notes_on_the_results": {"notes": ["The remaining notes are on the crystal's structure and ground state.", "The crystal lies 56 meV per atom above another structure of this formula, one from the Materials Project in space group P2_1/c too but with its atoms arranged differently."]}, "run_times": {"this_property": ["Our DFT code, r²SCAN single point with Bader charges (56 atoms, 36 k-points): 49 s on 16 vCPUs (AMD EPYC)."]}}